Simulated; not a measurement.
{"formula": "GaNbO4", "space_group": "I-4", "property": "Bader charges", "method": {"name": "r²SCAN+rVV10, with Bader's analysis of the density", "program": "our DFT code", "known_error": "In our tests on over 100 crystals, our DFT code's and VASP's mean charges of an element differed by 0.01 e in the median, and by about 0.3 e at most, in perchlorates, where our DFT code's match a calculation with all the electrons."}, "notes": ["A Bader charge is not an oxidation state: in a salt it's usually smaller, and in an alloy it also counts how the atoms share the space.", "Our own script averages the atoms' charges, and gives any maximum of the density on a bond between two like atoms of a non-metal or metalloid to those atoms.", "The remaining notes are on the crystal's structure and ground state.", "In a wide-gap oxide of Ti, V, Nb, Ta, Mo or W, the gap in r²SCAN+rVV10 is typically 0 to 15% below the measured edge of absorption, by our tests."], "caution": "The crystal's structure or ground state is in some doubt; see the notes after the results.", "values": {"mean_charges_e": {"Ga": 2.04, "Nb": 2.8, "O": -1.21}, "mean_basin_volumes_Å3": {"Ga": 9.1, "Nb": 12.0, "O": 20.1}}, "structure": {"cell": {"a": 5.783, "c": 8.394}, "sites": [["Ga", "2a", 0, 0, 0], ["Nb", "2c", 0, 0.5, 0.25], ["O", "8g", 0.0657, 0.2484, 0.1245]], "relaxed_in": "r²SCAN+rVV10", "starting_structure": "a calculated one from the Alexandria database"}, "ground_state": {"method": "r²SCAN+rVV10", "program": "our DFT code", "energy_above_hull_meV_per_atom": 209, "magnetic_order": "none"}, "notes_on_the_results": {"notes": ["The basins leave out 28% of the cell, where the density is under 0.001 electrons per bohr³.", "The remaining notes are on the crystal's structure and ground state.", "The crystal lies 209 meV per atom above another structure of this formula, one built by analogy with a form of InNbO₄, in space group P2/c.", "Another structure of this formula, one from the Materials Project in space group C2/m, lies 188 meV per atom below the crystal."]}, "run_times": {"this_property": ["Our DFT code, r²SCAN+rVV10 single point with Bader charges (6 atoms, 300 k-points): 14 s on 4 vCPUs (AMD EPYC)."]}}